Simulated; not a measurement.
{"formula": "C12H11BrO4S", "space_group": "P-1", "property": "relaxed structure and formation energy", "method": {"name": "r²SCAN+rVV10", "program": "dft", "known_error": "On molecular and organic crystals with hydrogen in our tests, none with a Hubbard U, it put 14 formation energies 0.1 eV per atom below their measured enthalpies, and made volumes 5% too small, on average. Its competing phases and elements may have used any of our builds. Put on one zero, their energies agreed within 0.13 meV per atom in nine of ten, but about one magnetic run in fifty ended in another state."}, "notes": ["DFT took every step of the relaxation. No distortion of lower symmetry was looked for, except any that an order of spins or orbitals brings, so the crystal may be unstable against one.", "The hull is built from a list of measured and predicted phases of these elements, in the same method. Most of those were relaxed by a learned potential and then loosely by DFT, which in a few left the potential's cell as it was.", "The formation energy leaves out zero-point energy, which matters with so much hydrogen.", "The cohesive energy is relative to free atoms, and not to free molecules.", "An organic compound can lie far above the hull and still keep, since its bonds change only over high barriers.", "The groups are judged by their atoms' distances, and leave out bonds to metals.", "A label such as C1 counts that element's sites, in the structure's order.", "The formation energy is relative to graphite, H₂ molecules, O₂ molecules, orthorhombic S₈ and solid Br₂.", "Our list of phases has no other structure of this formula, so none was compared.", "In a crystal of molecules, the gap in r²SCAN+rVV10 was typically 35 to 45% narrower than by G₀W₀ in our tests."], "caution": "Some of these results are doubtful; see the notes after them.", "structure": {"cell": {"a": 7.798, "b": 8.53, "c": 10.077, "alpha": 79.87, "beta": 78.5, "gamma": 68.17}, "sites": [["C", "2i", -0.0085, 0.277, 0.0581], ["C", "2i", 0.0067, 0.8789, 0.2623], ["C", "2i", 0.0189, 0.7135, 0.4875], ["C", "2i", 0.0499, 0.2315, 0.6367], ["C", "2i", 0.1381, 0.9383, 0.2908], ["C", "2i", 0.151, 0.7721, 0.5156], ["C", "2i", 0.2051, 0.8852, 0.4161], ["C", "2i", 0.2323, 0.0514, 0.2191], ["C", "2i", 0.3441, 0.0609, 0.303], ["C", "2i", 0.3972, 0.3378, 0.2309], ["C", "2i", 0.4787, 0.5815, 0.1506], ["C", "2i", 0.4756, 0.1527, 0.286], ["H", "2i", 0.0304, 0.6336, 0.8697], ["H", "2i", 0.0297, 0.6562, 0.0435], ["H", "2i", 0.032, 0.372, 0.4368], ["H", "2i", 0.0497, 0.082, 0.8329], ["H", "2i", 0.0992, 0.7982, 0.91], ["H", "2i", 0.2056, 0.732, 0.6117], ["H", "2i", 0.4126, 0.6583, 0.2349], ["H", "2i", 0.3809, 0.6129, 0.0783], ["H", "2i", 0.3999, 0.9077, 0.7855], ["H", "2i", 0.3931, 0.3975, 0.8986], ["H", "2i", 0.4784, 0.8562, 0.6166], ["O", "2i", 0.2495, 0.9932, 0.9722], ["O", "2i", 0.2373, 0.417, 0.213], ["O", "2i", 0.3282, 0.9622, 0.4241], ["O", "2i", 0.4667, 0.5963, 0.7974], ["S", "2i", 0.2326, 0.1372, 0.0472], ["Br", "2i", 0.2355, 0.3105, 0.6692]], "relaxed_in": "r²SCAN+rVV10", "before_relaxation": {"source": "a measured one from the Crystallography Open Database", "space_group": "P-1", "cell": {"a": 7.97, "b": 9.115, "c": 10.31, "alpha": 72.59, "beta": 78.72, "gamma": 69.08}, "sites": [["C", "2i", 0.0088, 0.2628, 0.0366], ["C", "2i", 0.0121, 0.8798, 0.2824], ["C", "2i", 0.0227, 0.7305, 0.5228], ["C", "2i", 0.0463, 0.2216, 0.6035], ["C", "2i", 0.1455, 0.9363, 0.2987], ["C", "2i", 0.1542, 0.787, 0.5381], ["C", "2i", 0.2117, 0.8904, 0.4254], ["C", "2i", 0.2429, 0.0435, 0.2117], ["C", "2i", 0.3535, 0.0552, 0.2893], ["C", "2i", 0.4012, 0.3259, 0.2215], ["C", "2i", 0.4545, 0.5738, 0.188], ["C", "2i", 0.4848, 0.1447, 0.2609], ["H", "2i", 0.0082, 0.6637, 0.9084], ["H", "2i", 0.0166, 0.6766, 0.0551], ["H", "2i", 0.0204, 0.3396, 0.4036], ["H", "2i", 0.0349, 0.0911, 0.8007], ["H", "2i", 0.0715, 0.8003, 0.926], ["H", "2i", 0.2023, 0.7566, 0.621], ["H", "2i", 0.3527, 0.6114, 0.2506], ["H", "2i", 0.4191, 0.6131, 0.0968], ["H", "2i", 0.4258, 0.8883, 0.8123], ["H", "2i", 0.4507, 0.3867, 0.8073], ["H", "2i", 0.453, 0.8855, 0.6584], ["O", "2i", 0.2437, 0.9993, 0.9738], ["O", "2i", 0.2513, 0.3989, 0.1905], ["O", "2i", 0.3367, 0.9636, 0.421], ["O", "2i", 0.4812, 0.6026, 0.776], ["S", "2i", 0.2377, 0.1303, 0.0353], ["Br", "2i", 0.2323, 0.2993, 0.6167]]}}, "values": {"formation_energy_eV_per_atom": -0.237, "energy_above_hull_meV_per_atom": 268, "cohesive_energy_eV_per_atom": 4.86, "band_gap_eV": 3.4, "gap_is_direct": false, "least_direct_gap_eV": 3.53, "density_g_per_cm3": 1.82, "volume_Å3_per_atom": 10.45, "magnetic_order": "none", "covalent_groups_of_non_metals_per_formula_unit": {"C12H11BrO4S": 1}, "dimensions_of_bonding": 0, "is_polar": false, "nearest_neighbours_Å": {"C–H": 1.08, "C–O": 1.21, "C–C": 1.36, "O–S": 1.5, "C–Br": 1.91}, "neighbours": {"C1": "3 H at 1.09 Å and 1 S at 1.81 Å", "C2, C3 and C6": "1 H at 1.08 Å and 2 C at 1.38 to 1.40 Å (C–C–C 116 to 120°)", "C4": "2 C at 1.38 and 1.40 Å (124° apart) and 1 Br at 1.91 Å", "C5": "3 C (1 at 1.39, 1 at 1.40 and 1 at 1.44 Å)", "C7 and C9": "1 O at 1.37 Å and 2 C at 1.36 to 1.47 Å", "C8": "2 C at 1.36 and 1.44 Å (107° apart) and 1 S at 1.76 Å", "C10": "2 O at 1.21 and 1.34 Å (124° apart) and 1 C at 1.51 Å", "C11": "3 H at 1.09 Å and 1 O at 1.44 Å", "C12": "2 H at 1.09 and 1.10 Å (107° apart) and 2 C at 1.47 and 1.51 Å (C–C–C 114°)", "H1, H2, H3, H4, H5, H6, H7, H8, H9, H10 and H11": "1 C at 1.08 to 1.10 Å", "O1": "1 S at 1.50 Å", "O2": "1 C at 1.21 Å", "O3 and O4": "2 C at 1.34 to 1.44 Å (107 to 116° apart)", "S": "1 O at 1.50 Å and 2 C at 1.76 and 1.81 Å", "Br": "1 C at 1.91 Å"}, "lowest_mixture_of_other_formulas": [{"formula": "(H3O)Br·3H2O", "space_group": "P2_1", "share_of_atoms": 0.483, "formation_energy_eV_per_atom": -0.999, "structure_is_from": "the Materials Project"}, {"formula": "C", "share_of_atoms": 0.397}, {"formula": "CH4", "space_group": "I-43m", "share_of_atoms": 0.086, "formation_energy_eV_per_atom": -0.258, "structure_is_from": "the Materials Project"}, {"formula": "S", "share_of_atoms": 0.035}], "energy_above_that_mixture_meV_per_atom": 268}, "measured": ["The calculation began from the structure of COD 2220354 (Choi et al., Acta Crystallographica E, 2008, doi:10.1107/S1600536808037768)."], "notes_on_the_results": {"notes": ["The crystal's relaxation moved far from the starting structure.", "Its volume ends 9% smaller and its cell's b ends 6% shorter than in the measured structure from which it began. The calculation leaves out thermal and zero-point expansion.", "The strongest bonds, judged by their lengths, form separate C₁₂H₁₁O₄SBr groups, and the shortest contact between those is H–O at 2.10 Å. Between atoms other than H it is C–O at 3.14 Å.", "No moments survive from a start with parallel spins.", "The band gap is indirect, from the zone-boundary point k = (0.5, 0.5, 0) to the zone-boundary point k = (0, 0.5, 0.5). The least direct gap lies at a point near k = (−0.22, 0.38, 0.31). Here k is in the reciprocal axes of the conventional cell."]}, "run_times": {"relaxation_and_ground_state": ["The learned potential PET-MAD, first guess at the structure, which DFT may not use (58 atoms): 41 s on 4 vCPUs (AMD EPYC).", "r²SCAN+rVV10 single point, 2 runs (58 atoms, 18 k-points, spin-polarised): 17 to 18 s each on 16 vCPUs (AMD EPYC).", "r²SCAN+rVV10 relaxation, 7 runs (58 atoms): from 8 s (18 k-points, 2 steps) to 55 s (18 k-points, 19 steps) on 16 vCPUs, summing to 3.2 min.", "r²SCAN+rVV10 single point with band energies, 3 runs (58 atoms, 18 k-points): from 17 s (bands at 61 k-points) to 62 s (bands at 60 k-points) on 16 vCPUs, summing to 98 s.", "Together these used 90 vCPU-minutes."]}}